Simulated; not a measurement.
{"property": "hyperfine couplings of a paramagnetic defect, as ESR and ENDOR would see them", "host": "cubic BN", "formula": "BN", "defect": "C on a site of B next to an interstitial H", "symbol": "C_B–H_i", "charge": -1, "spin_S": "1/2", "method": "Every coupling is calculated by DFT, and not measured, in the plane-wave PAW program VASP 6.6.1 (a patched build), with the tensors as in Szász, Hornos, Marsman and Gali (Phys. Rev. B 88, 075202). Each is under its method's name: the screened hybrid HSE06; DD-PBE0, an unscreened hybrid with a share of 1/ε∞ = 0.224 of exact exchange (with ε∞ from r²SCAN in our DFT code); the meta-GGA r²SCAN; or the GGA PBEsol. With less exact exchange a trapped carrier tends to spread further. The cell has 216 sites, on r²SCAN's lattice from our DFT code, with the Γ point alone, a cutoff of 400 eV and the PAW files B, C, H and N. The starting structure and the spin came from an earlier search over sites, shapes and spins, in r²SCAN and HSE06 in our DFT code. HSE06 relaxed it at that spin, aiming at forces under 0.05 eV/Å. Each method was then made self-consistent at that one structure and spin, from HSE06's orbitals. The contact term includes VASP's perturbative term for the core's polarisation at B, C and N, which VASP finds with a GGA's potential in every method. The calculation is scalar-relativistic, with no spin–orbit coupling, and so has no g shift and no orbital term. It has no vibrations either. Nuclear spins, moments and abundances are from EasySpin's table, after Stone (IAEA INDC(NDS)-0658 and 0650).", "lab_check": "For nuclei other than transition-metal guests' own, the method passed its check against 73 measured couplings of 45 centres: HSE06's median error in a coupling's size was 7%, with 65 within 30%. DD-PBE0's was 7%, r²SCAN's 10% and PBEsol's 19%. HSE06's median error in 16 measured quadrupole couplings' sizes was 8%, and 58 of 71 centres had the point group of their source's model. Signs weren't checked, and many of the measured values were read from abstracts or from others' tables. Another 8 measured centres have no finished calculation.", "known_error": "In tests in HSE06 on a few centres, the largest coupling of the atom with the most spin changed by up to 7% in a cell twice as large (5 centres, in SiC, AlN, Si₃N₄ and HfO₂), by up to 3% with a higher cutoff and finer grids (9 centres), and by under 1% when relaxed further (10). In the first two of those tests, weaker couplings changed by up to 11% and 6%. All of those were at the Γ point. For five more centres in smaller cells of InGaZnO₄, In₂O₃ and ZnO, three of them at a mean-value point, the higher cutoff and finer grids changed none by over 4%. In narrower gaps the spin reaches further, and the errors are larger: for Se⁺ in Si, in PBEsol, 512 sites on a mesh changed the nearest Si's coupling by about 20%, and a weaker one by over a factor of two. Each PAW file was tested on a few small radicals or free ions, against all-electron X2C in PySCF in the same functional, with the coupling's operator by our own code. Each isotope below has VASP's error in a for the worst test with s-like spin, and for the worst with pure p or d spin, whose a comes from polarisation alone, where there was such a test. Those errors are percentages of the all-electron HSE06 value, and a positive one lies on the side away from zero. With p or d spin, much of r²SCAN's and PBEsol's difference from HSE06 in a is this error in the core's treatment, so b and the atoms' spins compare the functionals more fairly. The field gradients weren't tested in that way. Quadrupole couplings of B, Zn, Ga, Ge and In may be somewhat off. Searching 61 defects again, with three times the random moves, found a lower state at 7 of their 183 stable charges (4%).", "definitions": "Couplings are for H = S·A·I, with the state's whole spin S, and include the sign of the isotope's magnetic moment. The isotropic part a is the contact term. The axial part b is half of the dipolar principal value of largest size, so an axial tensor has a + 2b along its axis and a − b across it. At g = 2, 28.0 MHz splits a line by 1 mT. Vzz is the electric field gradient's principal value of largest size, and η is |Vxx − Vyy|/|Vzz|. In the methods other than HSE06, b and Vzz are from the principal values whose axes lie nearest to HSE06's. An atom's spin is the net spin, in electrons, of all the space that is nearer to it than to any other atom, so a vacancy's is shared among its neighbours. The parts by angular momentum are those within its PAW sphere, which misses much of a diffuse orbital and can take in some of a neighbour's. Places are in Å from the defect's middle. They and the axes are in the Cartesian frame of the primitive cell below. A small v is a vacancy.", "notes": ["In the search this charge was never the lowest, at any Fermi level in the gap, so it would be seen only out of equilibrium, as after light or irradiation."], "structure_in_HSE06": {"in_words": "One C lies 0.50 Å from a 4-fold site of B, with 1 H at 1.03 Å and 2 N at 1.44 Å. One H lies between the sites, with 1 C at 1.03 Å and 1 N at 1.40 Å. Those two atoms are 1.03 Å apart.", "atoms_as_element_x_y_z_spin": ["C -0.21 -0.21 -0.42 0.45", "H 0.21 0.21 0.42 0.01", "N 1.06 1.06 1.15 0.00", "N -0.98 0.84 -1.03 0.03", "N 0.84 -0.98 -1.03 0.03", "N -1.11 -1.11 1.08 0.26", "B 0.01 1.78 1.87 0.00", "B 1.78 0.01 1.87 0.00"]}, "spin_on_all_atoms_by_element": {"HSE06": {"B": 0.15, "C": 0.45, "H": 0.01, "N": 0.38}, "DD-PBE0": {"B": 0.16, "C": 0.45, "H": 0.01, "N": 0.38}, "r²SCAN": {"B": 0.17, "C": 0.45, "H": 0.01, "N": 0.37}, "PBEsol": {"B": 0.25, "C": 0.34, "H": 0.02, "N": 0.4}}, "isotopes": {"¹³C": {"I": "1/2", "γ/2π_MHz/T": 10.708, "natural_abundance_percent": 1.07, "tests_on_radicals": {"with s-like spin": {"all_electron_a_in_HSE06_MHz": 288, "VASP's_error_percent": {"HSE06": 1, "r²SCAN": 9, "PBEsol": 5}}, "with pure p spin": {"all_electron_a_in_HSE06_MHz": 83.2, "VASP's_error_percent": {"HSE06": 5, "r²SCAN": 40, "PBEsol": 19}}, "VASP's_error_in_b_in_HSE06_percent": 3}}, "¹H": {"I": "1/2", "γ/2π_MHz/T": 42.577, "natural_abundance_percent": 99.9885, "tests_on_radicals": {"with s-like spin": {"all_electron_a_in_HSE06_MHz": 1440, "VASP's_error_percent": {"HSE06": 0, "r²SCAN": 1, "PBEsol": 0}}}}, "¹⁴N": {"I": "1", "γ/2π_MHz/T": 3.078, "Q_barn": 0.02044, "natural_abundance_percent": 99.632, "tests_on_radicals": {"with s-like spin": {"all_electron_a_in_HSE06_MHz": 127, "VASP's_error_percent": {"HSE06": 2, "r²SCAN": 13, "PBEsol": 5}}, "with pure p spin": {"all_electron_a_in_HSE06_MHz": 26.2, "VASP's_error_percent": {"HSE06": 6, "r²SCAN": 67, "PBEsol": 22}}, "VASP's_error_in_b_in_HSE06_percent": 3}}, "¹¹B": {"I": "3/2", "γ/2π_MHz/T": 13.663, "Q_barn": 0.04059, "natural_abundance_percent": 80.1, "tests_on_radicals": {"with s-like spin": {"all_electron_a_in_HSE06_MHz": 375, "VASP's_error_percent": {"HSE06": 1, "r²SCAN": 2, "PBEsol": 4}}, "with pure p spin": {"all_electron_a_in_HSE06_MHz": -22.0, "VASP's_error_percent": {"HSE06": 99, "r²SCAN": -81, "PBEsol": 5}}, "VASP's_error_in_b_in_HSE06_percent": 2}}}, "about_the_shells": "No symmetry was imposed on the runs. The approximate point group has those of the crystal's operations that keep the nearby atoms within 0.07 Å (0.2 Å in a flexible network, if its bonds match), and the main spins and their couplings within 15%, in HSE06 or on a mesh if one was run. Spins and tensors are averaged over it, since the supercell and its k-point often have less symmetry than the defect. Where they split like nuclei by more than that, the group found is too low. A shell is the nuclei of one element that lie about as far from the defect's middle and whose principal values match within about 5% of the largest, by symmetry or by chance. Its values are their mean, and its place, neighbours and axis are those of one of them. Only the defect's own atoms, those with the most spin and the most strongly coupled are given, and none that lies nearly as close to the defect's image in the next cell. The values are for one frozen structure, whose spin can be gathered on fewer atoms than ESR finds. A real centre that hops or tunnels between like distortions shows their average, and one on another of the host's sites may differ.", "approximate_point_group": "Cs", "shells": [{"nucleus": "¹³C", "count": 1, "role": "the defect's own and the one with the most spin in HSE06", "place_Å": "-0.21 -0.21 -0.42", "neighbours": "1 H at 1.03 Å and 2 N at 1.44 Å", "spin_on_each_atom": {"HSE06": 0.452, "DD-PBE0": 0.447, "r²SCAN": 0.446, "PBEsol": 0.34}, "spin_in_its_sphere_in_HSE06": {"s": 0.08, "p": 0.247}, "isotropic_a_MHz": {"HSE06": 565, "DD-PBE0": 559, "r²SCAN": 591, "PBEsol": 461}, "core's_part_of_a_in_HSE06_MHz": -39.8, "axial_b_MHz": {"HSE06": 43.5, "DD-PBE0": 43.1, "r²SCAN": 44.3, "PBEsol": 31.6}, "principal_values_in_HSE06_MHz": [652, 526, 516], "axis_of_b_in_HSE06": "0.67 0.67 -0.33"}, {"nucleus": "¹H", "count": 1, "role": "the defect's own", "place_Å": "0.21 0.21 0.42", "from_the_nearest_atom_with_the_most_spin_Å": 1.03, "neighbours": "1 C at 1.03 Å", "spin_on_each_atom": {"HSE06": 0.012, "DD-PBE0": 0.012, "r²SCAN": 0.011, "PBEsol": 0.017}, "spin_in_its_sphere_in_HSE06": {"s": -0.002, "p": 0.002}, "isotropic_a_MHz": {"HSE06": -9.7, "DD-PBE0": -8.48, "r²SCAN": -7.8, "PBEsol": 10.0}, "axial_b_MHz": {"HSE06": 19.0, "DD-PBE0": 18.8, "r²SCAN": 18.7, "PBEsol": 16.2}, "principal_values_in_HSE06_MHz": [-32.6, 28.2, -24.7], "axis_of_b_in_HSE06": "0.61 0.61 0.50"}, {"nucleus": "¹⁴N", "count": 1, "place_Å": "-1.11 -1.11 1.08", "from_the_nearest_atom_with_the_most_spin_Å": 1.96, "neighbours": "3 B at 1.48 to 1.49 Å", "spin_on_each_atom": {"HSE06": 0.255, "DD-PBE0": 0.255, "r²SCAN": 0.243, "PBEsol": 0.23}, "spin_in_its_sphere_in_HSE06": {"s": 0.028, "p": 0.18}, "isotropic_a_MHz": {"HSE06": 80.3, "DD-PBE0": 79.5, "r²SCAN": 81.7, "PBEsol": 67.2}, "core's_part_of_a_in_HSE06_MHz": -13.6, "axial_b_MHz": {"HSE06": 14.6, "DD-PBE0": 14.6, "r²SCAN": 14.1, "PBEsol": 12.8}, "principal_values_in_HSE06_MHz": [110, 65.8, 65.7], "axis_of_b_in_HSE06": "-0.49 -0.49 0.72", "quadrupole_coupling_eQVzz/h_MHz": {"HSE06": -1.93, "DD-PBE0": -1.92, "r²SCAN": -1.89, "PBEsol": -1.26}, "η_in_HSE06": 0.15}, {"nucleus": "¹¹B", "count": 2, "place_Å": "-0.04 1.77 -1.82", "from_the_nearest_atom_with_the_most_spin_Å": 2.43, "neighbours": "4 N at 1.54 to 1.57 Å", "spin_on_each_atom": {"HSE06": 0.021, "DD-PBE0": 0.021, "r²SCAN": 0.021, "PBEsol": 0.02}, "spin_in_its_sphere_in_HSE06": {"s": 0.003, "p": 0.01}, "isotropic_a_MHz": {"HSE06": 17.1, "DD-PBE0": 17.0, "r²SCAN": 18.5, "PBEsol": 12.5}, "core's_part_of_a_in_HSE06_MHz": -1.59, "axial_b_MHz": {"HSE06": 1.95, "DD-PBE0": 1.94, "r²SCAN": 2.04, "PBEsol": 1.57}, "principal_values_in_HSE06_MHz": [21.0, 15.7, 14.6], "axis_of_b_in_HSE06": "0.74 0.39 -0.54", "quadrupole_coupling_eQVzz/h_MHz": {"HSE06": -0.14, "DD-PBE0": -0.14, "r²SCAN": -0.15, "PBEsol": -0.14}}, {"nucleus": "¹⁴N", "count": 2, "place_Å": "0.84 -0.98 -1.03", "from_the_nearest_atom_with_the_most_spin_Å": 1.44, "neighbours": "1 C at 1.44 Å and 3 B at 1.53 to 1.61 Å", "spin_on_each_atom": {"HSE06": 0.029, "DD-PBE0": 0.029, "r²SCAN": 0.028, "PBEsol": 0.027}, "spin_in_its_sphere_in_HSE06": {"s": 0.003, "p": 0.008}, "isotropic_a_MHz": {"HSE06": 9.13, "DD-PBE0": 9.07, "r²SCAN": 10.4, "PBEsol": 7.49}, "core's_part_of_a_in_HSE06_MHz": -0.67, "axial_b_MHz": {"HSE06": 1.78, "DD-PBE0": 1.77, "r²SCAN": 1.81, "PBEsol": 1.47}, "principal_values_in_HSE06_MHz": [12.7, 7.47, 7.22], "axis_of_b_in_HSE06": "0.92 0.04 -0.40", "quadrupole_coupling_eQVzz/h_MHz": {"HSE06": 1.84, "DD-PBE0": 1.84, "r²SCAN": 1.92, "PBEsol": 1.89}, "η_in_HSE06": 0.35}, {"nucleus": "¹¹B", "count": 2, "place_Å": "-1.86 -0.09 1.85", "from_the_nearest_atom_with_the_most_spin_Å": 2.8, "neighbours": "4 N at 1.48 to 1.58 Å", "spin_on_each_atom": {"HSE06": 0.008, "DD-PBE0": 0.008, "r²SCAN": 0.008, "PBEsol": 0.011}, "spin_in_its_sphere_in_HSE06": {"s": -0.002, "p": -0.001}, "isotropic_a_MHz": {"HSE06": -8.8, "DD-PBE0": -8.59, "r²SCAN": -8.99, "PBEsol": -6.2}, "core's_part_of_a_in_HSE06_MHz": -0.05, "axial_b_MHz": {"HSE06": 1.45, "DD-PBE0": 1.45, "r²SCAN": 1.34, "PBEsol": 1.32}, "principal_values_in_HSE06_MHz": [-11.6, -8.92, -5.9], "quadrupole_coupling_eQVzz/h_MHz": {"HSE06": -0.91, "DD-PBE0": -0.9, "r²SCAN": -0.91, "PBEsol": -0.76}, "η_in_HSE06": 0.24}, {"nucleus": "¹¹B", "count": 1, "place_Å": "-1.87 -1.87 0.05", "from_the_nearest_atom_with_the_most_spin_Å": 2.38, "neighbours": "4 N at 1.49 to 1.59 Å", "spin_on_each_atom": {"HSE06": 0.004, "DD-PBE0": 0.004, "r²SCAN": 0.003, "PBEsol": 0.006}, "spin_in_its_sphere_in_HSE06": {"s": 0.001, "p": -0.005}, "isotropic_a_MHz": {"HSE06": 5.39, "DD-PBE0": 5.33, "r²SCAN": 4.24, "PBEsol": 3.35}, "core's_part_of_a_in_HSE06_MHz": 1.15, "axial_b_MHz": {"HSE06": 1.9, "DD-PBE0": 1.89, "r²SCAN": 1.82, "PBEsol": 1.61}, "principal_values_in_HSE06_MHz": [9.2, 4.21, 2.76], "axis_of_b_in_HSE06": "0.69 0.69 0.20", "quadrupole_coupling_eQVzz/h_MHz": {"HSE06": -0.95, "DD-PBE0": -0.95, "r²SCAN": -0.96, "PBEsol": -0.82}, "η_in_HSE06": 0.17}, {"nucleus": "¹¹B", "count": 2, "place_Å": "-1.90 -0.07 -1.84", "from_the_nearest_atom_with_the_most_spin_Å": 2.21, "neighbours": "4 N at 1.53 to 1.57 Å", "spin_on_each_atom": {"HSE06": 0.012, "DD-PBE0": 0.012, "r²SCAN": 0.011, "PBEsol": 0.011}, "spin_in_its_sphere_in_HSE06": {"s": 0.001, "p": 0.001}, "isotropic_a_MHz": {"HSE06": 6.26, "DD-PBE0": 6.13, "r²SCAN": 6.67, "PBEsol": 3.88}, "core's_part_of_a_in_HSE06_MHz": -0.04, "axial_b_MHz": {"HSE06": 1.31, "DD-PBE0": 1.29, "r²SCAN": 1.21, "PBEsol": 1.05}, "principal_values_in_HSE06_MHz": [8.87, 5.42, 4.48], "axis_of_b_in_HSE06": "0.66 -0.16 0.74", "quadrupole_coupling_eQVzz/h_MHz": {"HSE06": -0.23, "DD-PBE0": -0.23, "r²SCAN": -0.24, "PBEsol": -0.22}, "η_in_HSE06": 0.33}], "agreement_between_methods": {"about": "Each is against HSE06. The overlap is 1 − Σ|s − s′|/Σ(|s| + |s′|) over all atoms, and is 1 where their spins are the same. The counts and the mean are over the shells above that have a principal value of 5 MHz or more in HSE06, and the mean is of the changes' sizes, in the principal value whose axis lies nearest to that of HSE06's largest. DD-PBE0 has nearly HSE06's share of exact exchange in this host, so their agreement is little test.", "DD-PBE0": {"overlap_of_the_atoms'_spins": 0.99, "shells_with_the_same_sign_of_a": "8 of 8", "same_strongest_shell": true, "mean_change_in_the_largest_principal_value_percent": 1}, "r²SCAN": {"overlap_of_the_atoms'_spins": 0.97, "shells_with_the_same_sign_of_a": "8 of 8", "same_strongest_shell": true, "mean_change_in_the_largest_principal_value_percent": 6}, "PBEsol": {"overlap_of_the_atoms'_spins": 0.86, "shells_with_the_same_sign_of_a": "7 of 8", "same_strongest_shell": true, "mean_change_in_the_largest_principal_value_percent": 30}}, "host_crystal": {"space_group": "F-43m", "primitive_cell_Å": ["1.8049 -1.8049 0.0000", "-1.8049 0.0000 -1.8049", "1.8049 1.8049 0.0000"], "supercell_matrix": [[-3, 0, 3], [-3, 0, -3], [-3, -6, -3]], "nearest_image_Å": 10.8}, "run_times": ["a rough start in PBEsol or PBEsol+U, an HSE06 relaxation, and the couplings in HSE06 and then in the three other methods, in VASP (217 atoms): 1,698 s on 16 vCPUs (Intel Xeon)."]}